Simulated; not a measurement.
{"material": "amorphous Ge₁₄As₁₂Se₇₄", "family": "selector and phase-change alloys", "design": {"base": "Se", "second": "Ge", "second_percent": 14, "third": "As", "third_percent": 12, "fourth": null, "fourth_percent": 0}, "nominal_atomic_percent": {"As": 12.0, "Ge": 14.0, "Se": 74.0}, "method": "One cell of this glass, which learned potentials quenched from the melt and DFT then relaxed. One cell's values scatter about the glass's. The melts were cooled under a load, which was chosen to bring six trial glasses near their measured densities. So fast a quench leaves more disorder than a real glass has, and the composition may really crystallise or unmix. VASP then calculated the cells in r²SCAN+rVV10 at one k-point, without spin. A cell counts as relaxed if no force is over 0.15 eV/Å. A learned potential proposes how the ions follow a strain or a field, and directions in which it slides are pinned. That can leave one cell's modulus a fifth too high. The moduli are Voigt's averages, an upper bound. Neighbours are counted within 0.4 Å of the sum of their covalent radii but not across four-membered rings, and their means are over the atoms. The mean bond length averages each kind of bond's median. The formation energy is from the elements' crystals and molecules, whose runs had their own cutoff and k-meshes, with no correction. The electrons' responses are plain r²SCAN's. The spectrum is of independent electrons on a finer mesh, with the empty bands raised by HSE06's shift. Tauc's line is fitted where α is 100,000 to 400,000 per cm. The index is at 1550 nm, from that spectrum alone. The index leaves out the defects' absorption, below the Tauc gap or under 0.25 eV in r²SCAN. A nearly gapless cell's index can be a fifth from the others'.", "check_against_measurements": {"summary": "Against measurements on chalcogenide films and glasses, this method's mean error, and its root-mean-square error in a change, were: density 3% low and 4% (32 cases, and 1 with no value); Young's modulus 14% low and 20% (32 cases); index 7% high and 11% (18 cases); dielectric constant κ 4% high and 24% (8 cases, and 2 with no value); Tauc gap 22% low and 29% (27 cases). Over amorphous materials of all sorts, they were 1% high and 2% for 50 bond lengths, and 1% high and 13% for 53 coordination numbers. Between like materials the Tauc gap did no better than predicting no change. There were too few cases to judge dielectric constant κ. No formation energy or thermal conductivity was compared.", "properties": {"density": {"bar": "met", "least_change_taken_as_resolved": "10%"}, "Young's modulus": {"bar": "missed, with an error in a change of 20%, against a bar of 13% and 44% for predicting no change", "least_change_taken_as_resolved": "22%"}, "refractive index": {"bar": "missed, with an error in a change of 11%, against a bar of 3.5% and 22% for predicting no change", "least_change_taken_as_resolved": "13%"}, "mean bond length": {"bar": "missed, with an error in a change of 2.7% among films, against a bar of 2% and 22% for predicting no change", "least_change_taken_as_resolved": "4%"}, "mean coordination number": {"bar": "missed, with an error in a change of 13% (15% among films), against a bar of 10% and 69% for predicting no change", "least_change_taken_as_resolved": "17%"}}, "failed": {"Tauc gap, between like materials": "an error in a change of 29%, against a bar of 9% and 24% for predicting no change"}}, "atoms_in_the_cell": {"As": 12, "Ge": 14, "Se": 74}, "density_g_per_cm3": 4.215, "youngs_modulus_gpa": 11.549, "mean_coordination": 2.4, "mean_bond_length_angstrom": 2.387, "formation_energy_ev_per_atom": -0.084, "bulk_modulus_gpa": 11.849, "shear_modulus_gpa": 4.317, "failures": [], "structure_from_the_learned_potential": {"cubic_cell_side_angstrom": 14.454, "positions_angstrom": {"As": [[5.952, 3.054, 14.039], [6.831, 14.116, 8.203], [0.237, 11.304, 2.275], [4.819, 11.627, 11.081], [14.09, 3.075, 11.953], [10.009, 5.362, 8.484], [0.387, 14.329, 12.009], [5.32, 8.704, 12.648], [12.806, 12.413, 13.8], [6.82, 10.36, 3.418], [9.531, 12.792, 2.231], [5.928, 0.51, 12.249]], "Ge": [[0.488, 11.144, 10.141], [3.578, 5.335, 7.421], [13.215, 10.008, 7.279], [11.824, 3.174, 2.697], [9.355, 2.151, 7.59], [13.293, 5.92, 9.83], [12.362, 5.855, 1.465], [8.053, 6.878, 11.681], [6.803, 6.643, 2.741], [5.159, 7.861, 5.336], [1.773, 11.893, 6.921], [10.894, 7.036, 12.712], [8.298, 1.639, 1.669], [3.054, 2.226, 6.217]], "Se": [[2.386, 3.426, 0.88], [9.652, 5.154, 12.027], [8.335, 2.403, 13.881], [2.801, 10.813, 5.054], [14.091, 13.337, 9.918], [12.741, 14.117, 1.087], [9.468, 8.773, 11.93], [4.959, 9.536, 0.404], [8.759, 11.582, 4.161], [3.848, 12.451, 3.71], [13.154, 9.645, 9.626], [13.456, 2.89, 5.837], [4.56, 6.653, 1.859], [10.168, 1.554, 3.187], [9.46, 11.001, 0.591], [2.743, 13.861, 7.715], [1.143, 0.97, 6.781], [11.077, 8.359, 4.947], [3.183, 7.797, 11.924], [1.572, 1.834, 11.226], [5.657, 11.0, 8.895], [0.651, 1.664, 0.818], [2.491, 4.43, 5.515], [12.026, 6.541, 7.919], [5.604, 4.13, 7.682], [2.391, 4.972, 9.455], [10.933, 7.517, 0.581], [8.727, 7.387, 8.239], [5.536, 2.825, 11.646], [1.28, 5.257, 0.017], [6.322, 6.595, 13.259], [3.883, 7.67, 7.303], [8.274, 2.644, 9.651], [5.258, 11.831, 14.225], [0.99, 6.876, 9.369], [13.897, 12.177, 6.593], [6.495, 9.778, 5.73], [4.334, 2.257, 8.268], [0.037, 8.372, 6.065], [7.471, 13.89, 1.597], [0.206, 6.506, 1.705], [1.959, 0.153, 2.1], [13.13, 6.931, 12.021], [6.928, 6.787, 9.609], [1.443, 11.137, 12.312], [13.935, 2.395, 3.567], [12.749, 1.074, 12.224], [6.764, 3.186, 2.696], [13.212, 8.808, 4.12], [10.945, 10.109, 6.517], [13.213, 12.976, 3.097], [11.338, 0.933, 8.19], [3.754, 8.247, 3.41], [4.88, 0.929, 14.446], [12.061, 3.743, 0.404], [6.487, 5.968, 4.99], [8.056, 4.951, 1.729], [2.248, 10.397, 8.694], [1.755, 12.634, 0.875], [6.803, 11.823, 12.444], [13.079, 3.594, 9.815], [1.542, 8.938, 13.108], [12.19, 0.862, 6.05], [8.168, 8.523, 2.521], [4.203, 13.989, 10.875], [10.454, 12.193, 13.297], [7.795, 11.928, 8.609], [5.319, 13.846, 4.911], [4.428, 1.493, 4.398], [8.249, 0.329, 10.032], [8.043, 0.623, 6.331], [13.248, 10.425, 0.591], [9.652, 4.155, 6.386], [11.506, 5.341, 3.62]]}}, "structure_relaxed_by_dft": {"cubic_cell_side_angstrom": 14.513, "positions_angstrom": {"As": [[6.087, 3.011, 14.119], [6.85, 14.143, 7.984], [0.357, 11.366, 2.219], [4.928, 11.674, 11.184], [14.192, 3.11, 11.811], [10.019, 5.402, 8.447], [0.391, 14.353, 11.92], [5.265, 8.737, 12.712], [12.731, 12.406, 13.9], [6.789, 10.179, 3.626], [9.55, 12.754, 2.579], [6.008, 0.501, 12.29]], "Ge": [[0.434, 11.159, 10.153], [3.448, 5.35, 7.764], [13.407, 10.007, 7.137], [12.014, 3.222, 2.554], [9.404, 2.197, 7.539], [13.247, 6.0, 9.848], [12.54, 5.94, 1.359], [7.985, 6.892, 11.693], [6.822, 6.497, 2.902], [5.149, 7.654, 5.506], [1.905, 12.041, 7.06], [10.834, 7.07, 12.768], [8.47, 1.581, 1.66], [2.854, 2.351, 6.271]], "Se": [[2.466, 3.482, 0.705], [9.589, 5.181, 12.084], [8.48, 2.296, 13.926], [3.461, 11.127, 5.525], [13.956, 13.296, 9.943], [12.88, 14.146, 1.093], [9.373, 8.798, 12.021], [5.034, 9.524, 0.438], [8.611, 11.558, 4.437], [3.788, 12.636, 3.755], [13.251, 9.609, 9.498], [13.384, 2.825, 5.694], [4.599, 6.608, 1.987], [10.367, 1.602, 3.12], [9.498, 10.936, 0.966], [2.541, 14.083, 8.033], [0.996, 1.026, 6.893], [11.226, 8.584, 4.678], [3.092, 7.871, 12.01], [1.513, 1.784, 11.005], [5.849, 11.013, 9.021], [0.77, 1.696, 0.675], [2.198, 4.602, 5.893], [12.032, 6.607, 7.904], [5.462, 4.16, 8.057], [2.317, 5.14, 9.846], [10.971, 7.543, 0.578], [8.764, 7.448, 8.241], [5.641, 2.838, 11.731], [1.371, 5.282, 14.306], [6.239, 6.612, 13.272], [3.871, 7.667, 7.5], [8.3, 2.705, 9.585], [5.203, 11.85, 14.394], [0.894, 6.994, 9.5], [14.126, 12.167, 6.442], [6.589, 9.497, 5.926], [4.345, 2.076, 8.124], [0.071, 8.271, 5.982], [7.613, 13.892, 1.721], [0.333, 6.618, 1.458], [1.989, 0.14, 2.025], [13.065, 7.003, 12.038], [6.931, 6.851, 9.564], [1.337, 11.21, 12.355], [14.066, 2.343, 3.495], [12.881, 1.11, 12.279], [6.886, 3.064, 2.692], [13.438, 8.834, 3.983], [11.165, 10.28, 6.321], [13.351, 13.003, 3.082], [11.372, 0.929, 8.124], [3.842, 8.219, 3.544], [4.975, 0.916, 14.51], [12.241, 3.845, 0.264], [6.401, 5.712, 5.113], [8.129, 4.899, 1.789], [2.348, 10.553, 8.848], [1.859, 12.687, 0.779], [6.816, 11.93, 12.688], [13.067, 3.67, 9.741], [1.487, 9.026, 13.207], [12.162, 0.764, 5.971], [8.2, 8.395, 2.745], [4.248, 14.007, 10.97], [10.348, 12.079, 13.635], [7.917, 12.03, 8.644], [5.134, 14.43, 4.546], [3.917, 1.875, 4.189], [8.118, 0.374, 9.897], [8.058, 0.764, 6.198], [13.326, 10.451, 0.619], [9.736, 4.21, 6.337], [11.811, 5.369, 3.56]]}}, "run_times": ["melt and quench on a learned NEP in LAMMPS, and an anneal on PET-MAD-S 1.6, 6 runs (100 atoms): 1,233 to 1,340 s each on 4 vCPUs (AMD EPYC).", "r²SCAN+rVV10 relaxation in VASP, 6 runs (100 atoms): 442 to 1,798 s each on 16 vCPUs (AMD EPYC).", "r²SCAN response to a field in VASP, 4 runs (100 atoms): 1,098 to 2,883 s each on 16 vCPUs (AMD EPYC, Intel Xeon).", "r²SCAN+rVV10 force constants in VASP, 4 runs (100 atoms): 440 to 1,002 s each on 16 vCPUs (AMD EPYC, Intel Xeon).", "r²SCAN+rVV10 elastic constants in VASP, 6 runs (100 atoms): 773 to 1,480 s each on 16 vCPUs (AMD EPYC, Intel Xeon).", "HSE06 levels in VASP, 4 runs (100 atoms): 213 to 289 s each on 16 vCPUs (AMD EPYC).", "r²SCAN optical spectrum in VASP, 4 runs (100 atoms): 428 to 770 s each on 16 vCPUs (AMD EPYC, Intel Xeon)."]}